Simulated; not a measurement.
{"formula": "Mg3Al14O24", "space_group": "Cm", "property": "band gap", "method": {"name": "HSE06, without phonons or spin–orbit coupling, but for the values that name the coupling", "program": "dft"}, "notes": ["Coordinates of k are in the reciprocal axes of the conventional cell."], "values": {"band_gap_eV": 6.44, "gap_type": "indirect", "valence_top_at": "zone-boundary point k = (0.5, 0.5, −0.5)", "conduction_bottom_at": "Γ", "least_direct_gap_eV": 6.59, "least_direct_gap_at": "Γ", "band_gap_with_spin_orbit_eV": 6.44}, "structure": {"cell": {"a": 18.573, "b": 5.679, "c": 8.018, "beta": 114.62}, "sites": [["Mg", "2a", 0, 0, 0], ["Mg", "2a", 0.1724, 0, 0.4174], ["Mg", "2a", 0.5066, 0, 0.7549], ["Al", "2a", 0.0912, 0, 0.7106], ["Al", "2a", 0.3333, 0, 0.3383], ["Al", "2a", 0.4167, 0, 0.0467], ["Al", "2a", 0.588, 0, 0.2075], ["Al", "2a", 0.668, 0, 0.6719], ["Al", "2a", 0.752, 0, 0.3736], ["Al", "2a", 0.8395, 0, 0.0851], ["Al", "2a", 0.9195, 0, 0.5448], ["Al", "4b", 0.0039, 0.2481, 0.3804], ["Al", "4b", 0.1731, 0.2453, 0.0374], ["Al", "4b", 0.3337, 0.2419, 0.723], ["O", "2a", 0.0772, 0, 0.4618], ["O", "2a", 0.0963, 0, 0.9531], ["O", "2a", 0.2467, 0, 0.1357], ["O", "2a", 0.2668, 0, 0.6332], ["O", "2a", 0.4134, 0, 0.8077], ["O", "2a", 0.4235, 0, 0.299], ["O", "2a", 0.5816, 0, 0.4525], ["O", "2a", 0.5979, 0, 0.9872], ["O", "2a", 0.7517, 0, 0.1264], ["O", "2a", 0.7556, 0, 0.6236], ["O", "2a", 0.9064, 0, 0.7604], ["O", "2a", 0.9242, 0, 0.3048], ["O", "4b", 0.0005, 0.2215, 0.6081], ["O", "4b", 0.0051, 0.2799, 0.1509], ["O", "4b", 0.1614, 0.2519, 0.7936], ["O", "4b", 0.171, 0.2807, 0.2789], ["O", "4b", 0.3358, 0.2706, 0.4615], ["O", "4b", 0.3471, 0.2528, 0.9653]], "relaxed_in": "r²SCAN", "starting_structure": "a calculated one from the Materials Project"}, "ground_state": {"method": "r²SCAN", "program": "dft", "energy_above_hull_meV_per_atom": 21, "band_gap_eV": 5.41, "magnetic_order": "none"}, "notes_on_the_results": {"notes": ["Spin–orbit coupling doesn't change the gap in r²SCAN on this structure, and so is taken not to change HSE06's."], "on_the_method": {"known_error": "In our tests on 19 crystals other than halides to which it gave over 6 eV, HSE06 missed the measured gap, mostly an edge of absorption, by 0.65 eV on average, and was usually too narrow."}}, "run_times": {"this_property": ["HSE06 single point (41 atoms, 16 k-points): 95 s on 16 vCPUs (AMD EPYC).", "r²SCAN+SOC single point with band energies (41 atoms, 24 k-points, with a search for the band edges over many further k-points): 19 min on 16 vCPUs (AMD EPYC).", "Together these used 5.4 vCPU-hours.", "Of these, the runs added for a study of the band edges with spin–orbit coupling (methods run: r²SCAN+SOC) used 5.0 vCPU-hours.", "A calculation may also rest on runs that weren't added for it."]}}